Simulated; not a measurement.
{"what": "The passage of one Au atom through monolayer 1H-WS₂ with one S vacancy in the upper face.", "series": ["Metals through monolayer 1H-WS₂ with one S vacancy in the upper face (the metal changes)", "Au through openings in monolayer 1H-WS₂ (the opening changes)", "Au through sheets with one chalcogen vacancy in the upper face (the sheet changes)"], "method": "Plane-wave PAW DFT in our DFT code, with a smooth cutoff about 420 eV, Gaussian smearing of 0.01 eV, a dipole correction and a search for lower electronic states at each minimum and top. Structures, and every value that names no other method, are from r²SCAN+rVV10 on Γ alone, at its own lattice constant. The values of HSE06+rVV10, rev-vdW-DF2, RPBE are single points at those structures, and not their own minima or saddles. HSE06's rVV10 has our DFT code's own fitted damping. RPBE has no dispersion. Each value under energies includes the change that r²SCAN+rVV10 gave on a Γ-centred 3×3 k-mesh. The periodic cell is neutral, with one guest, and the sheet free-standing, with no substrate, metal film or field. Energies are static, with no zero-point or thermal terms, and with collinear spin and no spin–orbit coupling.", "search": "The learned potential PET-MAD-S 1.6 proposed the structures: it dropped the atom on up to ten spots of each face (or of one, where they're alike) and put it at 16 random places in the sheet, all within 2.4 Å of the defect's middle, and relaxed 11 ways through, of which 2 had their minima relaxed in DFT. The minima and tops given here were then relaxed in r²SCAN+rVV10, with every atom free and the cell fixed, the tops by a climbing elastic band. The atom was also dropped into the widest channel in r²SCAN+rVV10 itself. The path is the lowest over all those hops, which may be joined through copies by symmetry. Hops that looked far lower than the highest weren't climbed. No path was tried on which the atom stays behind in place of one of the sheet's, so a lower route may exist.", "lab_check": "The barriers are unchecked, as we found no measured one for a metal's passage through a known opening. Against related measurements, mostly on supported sheets or bulk crystals, r²SCAN+rVV10 missed two of our marks. Taking a top under the free atom's energy plus 0.3 eV as passable, it gave 4 of 5 reported outcomes (3 of them inferred with DFT's help), but not the only one that was blocked, Au at bilayer silica. For K on graphene it gave a binding 46% (0.46 eV) stronger, and a height just over 7% lower, than those on graphite, against marks of 25% and 7%. It met our marks on 6 bond lengths in graphene's holes (1.2% off on average; 4 are EXAFS fits of N-doped carbon powders) and on adatoms' sites and magnetism (5 of 6 right, but not Co's site).", "known_errors": "The search can miss a lower path or minimum. A second one, with other random starts and twice the effort, moved 5 of 58 random cases' barriers by over 0.1 eV: one down by 0.4 eV (53%), and four up by 8 to 14%. Another learned potential led DFT to a barrier over 0.1 eV lower in 2 of 27 (by 4 to 5%), and to such a deeper minimum in 1 of 28 (by 7% of its binding). Cells about twice as large moved 10 barriers by 0.05 eV on average (1.5% of their mean, but 45% of the smallest), and their binding energies by up to 7%, though the cases that depend most on the k-mesh weren't among them. In 4 cases VASP, on the same structures, differed by up to 0.02 eV in the barrier (at most 8%) and up to 0.13 eV in the binding energy (29% of that one).", "definitions": "A minimum counts if the guest has pulled none of the sheet's atoms from its place and lies within 3.2 Å of the defect's axis, or else only where no other was found. A landing is the lowest such one that an atom dropped from that side relaxed into, which can lie within the sheet, or at which the proposed paths stopped at over 2.1 Å from the middle on that side, if the way from there has the same top. A barrier is the path's top over that landing, so it leaves out the energy to get away again afterwards. The binding energy is the free atom's and the empty sheet's, less that of the deepest minimum that counts, which needn't lie on the path. A height is over the sheet's middle plane, as that lies about the atom. The solid metal is fcc Au.", "empty_sheet": {"cell": "W27S53", "unstrained_lattice_constant_A": 3.17, "faces_are_alike": false, "widest_straight_channel_radius_to_the_nuclei_A": 1.76, "cell_moment_muB": {"r²SCAN+rVV10": 0.0, "HSE06+rVV10": 0.0, "rev-vdW-DF2": 0.0, "RPBE": 0.0}, "highest_filled_and_lowest_empty_level_from_the_upper_vacuum_eV": {"r²SCAN+rVV10": [-5.93, -4.42], "HSE06+rVV10": [-6.2, -4.24]}, "about": "This is the lowest form that was found from starts near the plain cut. One whose atoms have hopped to other sites could be lower.", "largest_move_as_the_opening_relaxed_A": 0.14}, "free_atom_moment_muB": {"r²SCAN+rVV10": 1.0, "HSE06+rVV10": 1.0, "rev-vdW-DF2": 1.0, "RPBE": 1.0}, "energies": {"barrier_from_above_eV": {"r²SCAN+rVV10": 6.64, "HSE06+rVV10": 6.64, "rev-vdW-DF2": 6.59, "RPBE": 6.85}, "barrier_from_below_eV": {"r²SCAN+rVV10": 4.66, "HSE06+rVV10": 4.46, "rev-vdW-DF2": 4.82, "RPBE": 5.57}, "binding_energy_eV": {"r²SCAN+rVV10": 2.97, "HSE06+rVV10": 2.93, "rev-vdW-DF2": 2.62, "RPBE": 1.58}, "top_over_the_free_atom_eV": {"r²SCAN+rVV10": 3.67, "HSE06+rVV10": 3.71, "rev-vdW-DF2": 3.98, "RPBE": 5.27}, "deepest_minimum_over_the_solid_metal_eV": {"r²SCAN+rVV10": 0.84}, "top_over_the_solid_metal_eV": {"r²SCAN+rVV10": 7.49}, "deepest_minimum_over_an_adatom_on_the_perfect_sheet_eV": {"r²SCAN+rVV10": -2.01, "HSE06+rVV10": -2.2, "rev-vdW-DF2": -1.8, "RPBE": -1.33}, "top_over_an_adatom_on_the_perfect_sheet_eV": {"r²SCAN+rVV10": 4.64, "HSE06+rVV10": 4.44, "rev-vdW-DF2": 4.8, "RPBE": 5.53}}, "agreement": {"barrier_from_above": "The 4 functionals span 0.26 eV (4% of r²SCAN+rVV10's value), and agree on the sign.", "binding_energy": "The 4 functionals span 1.39 eV (47% of r²SCAN+rVV10's value), and agree on the sign.", "top_over_the_free_atom": "The 4 functionals span 1.60 eV (44% of r²SCAN+rVV10's value), and agree on the sign."}, "rates": {"about": "log₁₀ of the passages a second of an atom at the upper landing, by Arrhenius's law with an assumed, and not calculated, attempt frequency of 10¹³ per second. It leaves out getting away on the far side, and the atom's leaving by easier ways.", "at_100_C": {"r²SCAN+rVV10": -76.7, "HSE06+rVV10": -76.7, "rev-vdW-DF2": -76.0, "RPBE": -79.5, "spread_in_decades": 3.5}, "at_400_C": {"r²SCAN+rVV10": -36.7, "HSE06+rVV10": -36.7, "rev-vdW-DF2": -36.3, "RPBE": -38.3, "spread_in_decades": 1.9}}, "landing_from_above": {"height_A": 1.95, "nearest_neighbours_A": {"W": [2.69, 2.72, 2.74]}, "guest_hirshfeld_moment_muB": 0.12, "guest_bader_charge_e": -0.25, "largest_move_of_a_sheet_atom_A": 0.17, "cell_moment_muB": {"r²SCAN+rVV10": 1.0, "HSE06+rVV10": 1.0, "rev-vdW-DF2": 1.0, "RPBE": 1.0}, "highest_filled_and_lowest_empty_level_from_the_upper_vacuum_eV": {"r²SCAN+rVV10": [-4.62, -4.3], "HSE06+rVV10": [-4.9, -4.16]}}, "landing_from_below": {"height_A": -3.89, "nearest_neighbours_A": {"S": [2.32]}, "guest_hirshfeld_moment_muB": 0.68, "guest_bader_charge_e": -0.11, "largest_move_of_a_sheet_atom_A": 0.05, "cell_moment_muB": {"r²SCAN+rVV10": 1.0, "HSE06+rVV10": 1.0, "rev-vdW-DF2": 1.0, "RPBE": 1.0}, "highest_filled_and_lowest_empty_level_from_the_upper_vacuum_eV": {"r²SCAN+rVV10": [-4.92, -4.46], "HSE06+rVV10": [-4.94, -4.28]}}, "top_of_the_path": {"height_A": -0.19, "nearest_neighbours_A": {"S": [2.41], "W": [2.44, 2.6, 2.61]}, "guest_hirshfeld_moment_muB": 0.05, "guest_bader_charge_e": -0.42, "sheet_bonds_opened": ["S–W from 2.38 to 4.58 Å"], "sheet_bonds_made": ["S–W from 4.08 to 2.54 Å", "S–W from 4.02 to 2.58 Å"], "largest_move_of_a_sheet_atom_A": 1.57, "cell_moment_muB": {"r²SCAN+rVV10": 1.0, "HSE06+rVV10": 1.0, "rev-vdW-DF2": 1.0, "RPBE": 1.0}, "highest_filled_and_lowest_empty_level_from_the_upper_vacuum_eV": {"r²SCAN+rVV10": [-5.25, -4.89], "HSE06+rVV10": [-5.48, -4.76]}, "energy_of_bending_the_sheet_alone_eV": 7.03}, "path": {"about": "From above to below, in r²SCAN+rVV10, without the finer mesh. Energies count from the landing from above, and the images' include the smearing's entropy.", "steps": [{"minimum_eV": 0.0, "height_A": 1.95, "nearest_neighbours_A": {"W": [2.69, 2.72, 2.74]}}, {"hop": "climbed", "top_eV": 6.57, "images_height_A": [1.95, 1.58, 1.13, -0.19, -0.96, -1.7, -2.71, -3.6, -3.89], "images_eV": [0.0, 2.53, 4.64, 6.57, 6.46, 6.3, 3.95, 2.17, 1.99], "images_cell_moment_muB": [1.0, 1.0, 1.0, 1.0, 1.0, 1.0, 1.0, 1.0, 1.0]}, {"minimum_eV": 1.99, "height_A": -3.89, "nearest_neighbours_A": {"S": [2.32]}}], "crosses_this_far_from_the_axis_A": 0.9, "higher_paths_tops_eV": [6.75]}, "structures": {"about": "Cartesian positions in Å, from r²SCAN+rVV10, of the guest and of 24 of the sheet's atoms about its way.", "cell": [[14.265, 8.236, 0.0], [-14.265, 8.236, 0.0], [0.0, 0.0, 17.0]], "empty": ["W 3.14 -1.81 -0.03", "W 1.51 0.87 -0.09", "S 3.07 0.00 1.52", "S 3.16 0.02 -1.60", "W 4.73 0.92 0.00", "W -1.51 0.87 -0.09", "S 0.00 0.00 -1.70", "W -3.16 3.64 0.00", "S -1.54 2.66 1.52", "S -1.60 2.73 -1.60", "W 0.00 3.63 -0.03", "S 1.54 2.66 1.52", "S 1.60 2.73 -1.60", "W 3.16 3.64 0.00", "S 4.74 2.74 1.58", "W -3.14 -1.81 -0.03", "S -1.54 -2.66 1.52", "S -1.56 -2.75 -1.60", "W 1.57 -4.56 0.00", "W 0.00 -1.75 -0.09", "S 1.54 -2.66 1.52", "S 1.56 -2.75 -1.60", "S -3.07 0.00 1.52", "S -3.16 0.02 -1.60"], "landing_from_above": ["Au 0.00 0.02 1.96", "W 3.16 -1.81 -0.01", "W 1.65 0.91 -0.05", "S 3.18 0.00 1.56", "S 3.20 0.00 -1.60", "W 4.77 0.91 -0.01", "W -1.64 0.89 -0.03", "S 0.00 0.01 -1.53", "W -3.17 3.66 0.00", "S -1.58 2.71 1.55", "S -1.59 2.74 -1.57", "W 0.00 3.63 0.00", "S 1.59 2.71 1.55", "S 1.59 2.75 -1.59", "W 3.17 3.66 -0.01", "S 4.76 2.74 1.55", "W -3.17 -1.82 -0.01", "S -1.59 -2.72 1.57", "S -1.57 -2.74 -1.57", "W 1.58 -4.57 0.01", "W -0.01 -1.82 0.00", "S 1.58 -2.71 1.56", "S 1.57 -2.74 -1.56", "S -3.18 -0.01 1.57", "S -3.19 0.00 -1.59"], "landing_from_below": ["Au 0.00 0.01 -3.97", "W 3.14 -1.81 -0.03", "W 1.53 0.88 -0.08", "S 3.08 0.00 1.53", "S 3.16 0.02 -1.60", "W 4.74 0.92 0.00", "W -1.53 0.88 -0.08", "S 0.00 0.00 -1.65", "W -3.16 3.64 0.00", "S -1.54 2.67 1.53", "S -1.60 2.73 -1.60", "W 0.00 3.62 -0.03", "S 1.54 2.67 1.53", "S 1.60 2.73 -1.60", "W 3.16 3.64 0.01", "S 4.74 2.74 1.57", "W -3.14 -1.81 -0.03", "S -1.54 -2.67 1.53", "S -1.56 -2.75 -1.60", "W 1.57 -4.56 0.00", "W 0.00 -1.76 -0.08", "S 1.54 -2.67 1.53", "S 1.56 -2.75 -1.60", "S -3.08 0.00 1.53", "S -3.16 0.02 -1.60"], "top_of_the_path": ["Au 0.76 0.49 -0.30", "W 3.18 -1.82 0.01", "W 2.87 1.61 0.21", "S 3.44 -0.12 1.73", "S 3.46 -0.01 -1.52", "W 5.15 0.65 0.13", "W -1.83 0.75 -0.36", "S -0.57 -0.30 -2.15", "W -3.15 3.59 -0.05", "S -1.56 2.49 1.40", "S -1.57 2.76 -1.67", "W -0.01 3.69 0.01", "S 1.60 3.00 1.71", "S 1.67 2.92 -1.50", "W 3.12 4.08 0.12", "S 4.66 2.69 1.64", "W -3.30 -1.90 -0.15", "S -1.66 -2.68 1.40", "S -1.79 -2.94 -1.76", "W 1.54 -4.50 -0.04", "W -0.25 -1.90 -0.35", "S 1.38 -2.56 1.41", "S 1.60 -2.71 -1.66", "S -3.17 -0.09 1.40", "S -3.48 -0.09 -1.77"]}, "run_times": ["relaxation with r²SCAN+rVV10 in our DFT code (3 atoms): 5 s on 8 vCPUs (AMD EPYC).", "starting structures, relaxed by the learned potential PET-MAD-S 1.6 (80 atoms): 53 s on 4 vCPUs (AMD EPYC).", "r²SCAN+rVV10 relaxations in our DFT code, with searches for lower electronic states, 21 runs (80 to 81 atoms): 63 to 227 s each on 16 vCPUs (AMD EPYC, Intel Xeon).", "a search for resting places and paths, by the learned potential PET-MAD-S 1.6 (81 atoms): 1,902 s on 8 vCPUs (AMD EPYC).", "r²SCAN+rVV10 climbing elastic band in our DFT code, with a search for lower electronic states at its top, 2 runs (81 atoms): 1,443 to 3,133 s each on 16 vCPUs (AMD EPYC, Intel Xeon).", "single points in our DFT code, with searches for lower electronic states, by r²SCAN+rVV10, rev-vdW-DF2, RPBE, 5 runs (1 to 81 atoms): 47 to 675 s each on 16 vCPUs (AMD EPYC).", "HSE06+rVV10 single point in our DFT code, started from r²SCAN+rVV10's, with searches for lower electronic states, 5 runs (1 to 81 atoms): 10 to 43 s each on one H200.", "single points in our DFT code, with searches for lower electronic states, by r²SCAN+rVV10 (80 atoms): 484 s on 16 vCPUs (AMD EPYC).", "r²SCAN+rVV10 relaxation of the solid metal in our DFT code (1 atoms): 17 s on 8 vCPUs (AMD EPYC)."]}